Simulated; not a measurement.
{"formula": "NaBa2IO6", "space_group": "Fm-3m", "property": "infrared spectrum", "method": {"name": "r²SCAN, from the harmonic vibrations at Γ and the Born charges", "program": "dft", "known_error": "In our tests of r²SCAN on 200 measured infrared and Raman lines of 41 crystals, half of the frequencies were within 1.6% and nine in ten within 7%, soft ones worst, but no intensity was compared with a measurement."}, "notes": ["By symmetry, the optical modes are A1g + Eg + 2T2g, seen in Raman spectra alone; 4T1u, seen in infrared spectra alone; and T1g + T2u, seen in neither.", "Only a few kinds of bond are examined in naming a mode's motion, so it may also stretch others.", "The lines are at their harmonic, transverse frequencies. Stability away from Γ wasn't calculated. Intensities are areas, averaged over directions and for a mole of the formula as it's written. A relative one has the largest as 100, and is null where symmetry forbids the line. Only the main shares of the kinetic energy are given.", "The values leave out spin–orbit coupling.", "The remaining notes are on the crystal's structure and ground state.", "The gap in r²SCAN is typically 20 to 30% too narrow, by our tests."], "caution": "Some of these results are doubtful; see the notes after them.", "structure": {"cell": {"a": 8.344}, "sites": [["Na", "4a", 0, 0, 0], ["Ba", "8c", 0.25, 0.25, 0.25], ["I", "4b", 0.5, 0.5, 0.5], ["O", "24e", 0.2744, 0, 0]], "relaxed_in": "r²SCAN", "starting_structure": "a calculated one from the Materials Project"}, "values": {"infrared_active_lines": 4, "strongest_line_cm-1": 673, "its_intensity_km_per_mol": 1893, "total_intensity_km_per_mol": 4924, "highest_polar_longitudinal_frequency_cm-1": 734, "lines": [{"frequency_cm-1": 69, "symmetry": "T1g", "relative_intensity": null, "raman_active": false, "kinetic_energy": "O 100%", "motion": "turns IO₆ groups"}, {"frequency_cm-1": 106, "symmetry": "T2g", "relative_intensity": null, "raman_active": true, "kinetic_energy": "Ba 100%"}, {"frequency_cm-1": 120, "symmetry": "T1u", "relative_intensity": 43, "raman_active": false, "kinetic_energy": "Ba 47%, I 28%, O 23%"}, {"frequency_cm-1": 240, "symmetry": "T1u", "relative_intensity": 27, "raman_active": false, "kinetic_energy": "Na 92%"}, {"frequency_cm-1": 280, "symmetry": "T2u", "relative_intensity": null, "raman_active": false, "kinetic_energy": "O 100%", "motion": "bends IO₆ groups"}, {"frequency_cm-1": 411, "symmetry": "T1u", "relative_intensity": 90, "raman_active": false, "kinetic_energy": "O 65%, I 33%", "motion": "bends IO₆ groups"}, {"frequency_cm-1": 421, "symmetry": "T2g", "relative_intensity": null, "raman_active": true, "kinetic_energy": "O 100%", "motion": "bends IO₆ groups"}, {"frequency_cm-1": 625, "symmetry": "Eg", "relative_intensity": null, "raman_active": true, "kinetic_energy": "O 100%", "motion": "stretches I–O antisymmetrically"}, {"frequency_cm-1": 673, "symmetry": "T1u", "relative_intensity": 100, "raman_active": false, "kinetic_energy": "O 87%", "motion": "stretches I–O antisymmetrically"}, {"frequency_cm-1": 721, "symmetry": "A1g", "relative_intensity": null, "raman_active": true, "kinetic_energy": "O 100%", "motion": "stretches I–O symmetrically"}]}, "measured": ["The measured highest Raman-active phonon that isn't an LO mode is 717 cm⁻¹, by Raman spectroscopy, on a powder (Kubel et al., Zeitschrift für anorganische und allgemeine Chemie, 2013).", "A measured frequency includes anharmonicity, which a harmonic one leaves out, and a mode that the measurement doesn't see can lie higher."], "ground_state": {"method": "r²SCAN", "program": "dft", "energy_above_hull_meV_per_atom": 0, "magnetic_order": "none"}, "notes_on_the_results": {"notes": ["The second strongest line, at 411 cm⁻¹, is 90% as strong as the strongest, so a small error could make them change places.", "The Born charges, as means over directions and each element's atoms, are 1.26 for Na, 2.71 for Ba, 4.56 for I and −1.87 for O. A flat surface's strongest phonon polariton, at which the permittivity is −1, lies at 718 cm⁻¹."]}, "run_times": {"this_property": ["r²SCAN DFPT Γ-point phonons, permittivity and Born charges with their ground state (10 atoms, 4×4×4 k-mesh, further k-points of its own for the field's response): 32 s on 4 vCPUs (AMD EPYC)."]}}